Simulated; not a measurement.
{"formula": "V3CoNi4", "space_group": "I4/mmm", "property": "magnetic ordering temperature, exchange couplings and magnons", "method": {"name": "r²SCAN linear response, with a classical Monte Carlo", "program": "The DFT code and UppASD 6.0.2"}, "notes": ["The spins are turned slightly, with all the electrons free to relax, and the energy is mapped on E = −Σ J e·e over pairs of unit vectors, so a positive J favours parallel spins.", "The model leaves out anisotropy, which can hold a collinear order against a small gain.", "The Curie–Weiss temperature is much rougher than an ordering temperature, and can have the wrong sign where couplings compete.", "A coupling's neighbours are the number of such pairs that an atom of its first site has, on average.", "An element's sites are numbered as they come in the structure.", "The remaining notes are on the crystal's structure and ground state.", "r²SCAN puts the magnetic metals Cr, Fe and Co too low in energy beside many of their compounds, so one that has been made can seem unstable, most of all where that element is among its competing phases.", "r²SCAN can give a metal moments that are too large, or that the real one lacks, and can choose the wrong order."], "values": {"curie_temperature_K": null, "mean_field_temperature_K": 332, "curie_weiss_temperature_K": 2.7, "model_keeps_the_order": false, "magnon_bandwidth_meV": null, "mean_spins_with_what_they_induce_μB": {"V1": 0.42, "V2": 0.29, "Co": 2.15}, "chief_couplings": [{"pair": "V1–Co", "distance_Å": 2.47, "neighbours": 4, "spins": "opposed", "J_meV": -17.0}, {"pair": "V2–V2", "distance_Å": 2.47, "neighbours": 4, "spins": "parallel", "J_meV": -1.9}, {"pair": "V2–V2", "distance_Å": 3.5, "neighbours": 4, "spins": "parallel", "J_meV": -0.27}, {"pair": "V1–V1", "distance_Å": 3.5, "neighbours": 4, "spins": "parallel", "J_meV": -4.7}, {"pair": "V1–V1", "distance_Å": 4.94, "neighbours": 4, "spins": "parallel", "J_meV": 1.9}, {"pair": "Co–Co", "distance_Å": 3.5, "neighbours": 4, "spins": "parallel", "J_meV": 10.3}, {"pair": "Co–Co", "distance_Å": 4.94, "neighbours": 4, "spins": "parallel", "J_meV": -6.6}, {"pair": "V2–Co", "distance_Å": 3.65, "neighbours": 1, "spins": "parallel", "J_meV": 2.4}, {"pair": "V2–Co", "distance_Å": 4.48, "neighbours": 4, "spins": "parallel", "J_meV": 0.9}]}, "structure": {"cell": {"a": 3.496, "c": 14.782}, "sites": [["V", "2a", 0, 0, 0], ["V", "4e", 0, 0, 0.2529], ["Co", "2b", 0, 0, 0.5], ["Ni", "8g", 0, 0.5, 0.1212]], "relaxed_in": "r²SCAN", "starting_structure": "a calculated one from the Alexandria database"}, "ground_state": {"method": "r²SCAN", "program": "dft", "energy_above_hull_meV_per_atom": 52, "magnetic_order": "ferrimagnetic"}, "notes_on_the_results": {"notes": ["In this calculation it is a metal. The moment on Ni (0.26 μB) counts as induced, and not as a spin. Induced moments are by Hirshfeld's partitioning.", "All of one atom's couplings add up to: V1 +72.7, V2 +4.28, Co +118 meV. In such a sum each counts as positive where it favours this order. The model fades them out between 12 and 24 Å, and each sum is of the faded ones, though the chief couplings are given whole. In the model, parallel spins lie 40 meV per spin above this order, with the structure held.", "Cooled in UppASD, the model ends in a spiral or canted state, 0.23 meV per spin below this order. That gain is 0.9% of the cooled state's energy. In that state the V2–V2 pairs at 2.47 Å that are parallel in this order have a mean cosine of +0.21, and the V2–Co pairs at 4.48 Å that are parallel in this order have a mean cosine of +0.74.", "In a classical Monte Carlo (UppASD) the cooled state orders at 227 K, against 332 K in mean field. Since that state isn't the collinear order that was calculated, only the mean-field figure, which is nearly the same for both, is given as a value. Pairs with the small moments of V1 and V2 carry 75% of the couplings. Such moments change their size as they turn, which the model leaves out, so the temperatures are rough. In a ferrimagnet the Curie–Weiss temperature describes only the susceptibility far above the transition, and says little about the transition itself.", "The response is on a k-mesh of 1,125 points, with a smearing of 0.1 eV.", "A metal's distant couplings converge slowly. In our test on 142 metals of up to 16 atoms, by the force theorem, a k-mesh 1.5 times as fine, with the couplings faded out by 36 Å, changed the mean-field temperature by a median 1%. It changed those stiffnesses and magnon speeds that we would give as values by a median 3%, and one in ten by over 14%, and it reversed the order's stability against small turns in 9 of the metals."]}, "run_times": {"this_property": ["r²SCAN single point (8 atoms, 243 k-points, spin-polarised, light settings): 10 s on 4 vCPUs (AMD EPYC).", "r²SCAN single point with exchange couplings (8 atoms, 1,125 k-points, spin-polarised): 9.2 min on 8 vCPUs (Intel Xeon).", "UppASD, classical Heisenberg Monte Carlo temperature scan with the model's ground state (4 spins and 5,216 couplings per cell, supercells of some thousands of spins): 9.7 min on 4 vCPUs (Intel Xeon).", "Together these used 1.9 vCPU-hours."]}}